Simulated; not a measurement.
{"formula": "CuGeON", "space_group": "Pmc2_1", "property": "Seebeck coefficient against doping and temperature", "of": {"carriers": "electrons"}, "method": {"name": "Boltzmann equation at a constant relaxation time, on HSE06's bands with spin–orbit coupling, as our own script fitted them to its levels and r²SCAN's", "program": "The DFT code and BoltzTraP2 26.3.1", "known_error": "In our only tests with gaps over 1 eV in r²SCAN, on three oxides and TiCoSb, whose gaps reach 2.2 eV, it fell short of all 14 measured coefficients, typically by a third."}, "notes": ["BoltzTraP2 interpolated the bands from 278 k-points that symmetry leaves distinct, and misses further points near the edges by about 1 meV.", "Each mass is that of one parabolic band with as many electrons and the same conductivity or Seebeck coefficient.", "The values without an axis are for grains of all orientations side by side.", "While one sign of carrier conducts, the coefficient depends on how the relaxation time changes with energy, and not on its length. The second set of values has scattering in proportion to the density of states, which in doped crystals missed measurements by more, nearly always falling short, and sometimes had the wrong sign.", "Doping only moves the Fermi level in the static crystal's bands, which is crude at 10²¹ per cm³. Phonon drag and polarons are left out, and whether the crystal can be so doped or so heated isn't calculated.", "The remaining notes are on the crystal's structure and ground state.", "r²SCAN puts Cu's and Ag's filled d levels too high, so such a compound's gap is typically 0.6 to 1.1 eV too narrow, and can close."], "caution": "Some of these results are doubtful; see the notes after them.", "values": {"net_doping_per_cm3": [1e+18, 1e+19, 1e+20, 1e+21], "seebeck_coefficient_microvolt_per_K": {"300 K": [-407, -216, -70, -38], "600 K": [-500, -305, -134, -70], "900 K": [-567, -371, -194, -97]}, "seebeck_coefficient_with_scattering_by_density_of_states_microvolt_per_K": {"300 K": [-358, -173, -45, -15], "600 K": [-447, -253, -83, -18], "900 K": [-497, -300, -117, -26]}, "seebeck_coefficient_by_axis_microvolt_per_K": {"a": {"300 K": [-407, -216, -71, -48], "600 K": [-503, -308, -141, -86], "900 K": [-582, -387, -214, -115]}, "b": {"300 K": [-407, -216, -70, -27], "600 K": [-499, -303, -130, -51], "900 K": [-558, -362, -180, -72]}, "c": {"300 K": [-407, -216, -70, -30], "600 K": [-498, -303, -129, -57], "900 K": [-559, -362, -181, -82]}}, "conductivity_over_relaxation_time_1e18_per_ohm_m_s": {"300 K": [0.055, 0.54, 5.2, 41], "600 K": [0.053, 0.53, 5.1, 41], "900 K": [0.051, 0.5, 4.9, 40]}, "conductivity_over_relaxation_time_by_axis_1e18_per_ohm_m_s": {"a": {"300 K": [0.058, 0.58, 5.5, 61], "600 K": [0.056, 0.56, 5.5, 61], "900 K": [0.056, 0.56, 5.6, 61]}, "b": {"300 K": [0.045, 0.44, 4.3, 26], "600 K": [0.043, 0.43, 4.1, 25], "900 K": [0.04, 0.4, 3.8, 24]}, "c": {"300 K": [0.061, 0.61, 5.9, 36], "600 K": [0.059, 0.59, 5.6, 35], "900 K": [0.055, 0.55, 5.2, 35]}}, "fermi_level_above_the_conduction_band_bottom_eV": {"300 K": [-0.06, 0.01, 0.15, 0.47], "600 K": [-0.17, -0.04, 0.13, 0.46], "900 K": [-0.31, -0.12, 0.09, 0.45]}, "conductivity_mass_in_electron_masses": {"300 K": [0.52, 0.52, 0.54, 0.69], "600 K": [0.53, 0.53, 0.55, 0.69], "900 K": [0.56, 0.56, 0.58, 0.7]}, "seebeck_mass_in_electron_masses": {"300 K": [0.51, 0.51, 0.52, 1.3], "600 K": [0.53, 0.53, 0.56, 1.2], "900 K": [0.59, 0.6, 0.65, 1.2]}, "highest_power_factor_over_relaxation_time_1e10_W_per_m_K2_s": {"300 K": 6.0, "600 K": 20, "900 K": 38}, "doping_at_that_power_factor_per_cm3": {"300 K": 1e+21, "600 K": 1e+21, "900 K": 1e+21}, "seebeck_coefficient_at_that_power_factor_microvolt_per_K": {"300 K": -39, "600 K": -70, "900 K": -97}, "with_a_coefficient_of_at_least_100_microvolt_per_K": {"highest_power_factor_over_relaxation_time_1e10_W_per_m_K2_s": {"300 K": 3.0, "600 K": 10, "900 K": 37}, "doping_at_that_power_factor_per_cm3": {"300 K": 3e+19, "600 K": 2e+20, "900 K": 9e+20}, "seebeck_coefficient_at_that_power_factor_microvolt_per_K": {"300 K": -130, "600 K": -100, "900 K": -101}}, "gap_of_these_bands_eV": 2.3}, "structure": {"cell": {"a": 3.066, "b": 6.745, "c": 5.1}, "sites": [["Cu", "2a", 0, 0.0112, 0], ["Ge", "2b", 0.5, 0.3512, 0.3187], ["O", "2b", 0.5, 0.4207, 0.6531], ["N", "2a", 0, 0.2054, 0.2626]], "relaxed_in": "r²SCAN", "starting_structure": "a calculated one from the Open Quantum Materials Database"}, "ground_state": {"method": "r²SCAN", "program": "dft", "energy_above_hull_meV_per_atom": 102, "magnetic_order": "none"}, "notes_on_the_results": {"notes": ["The bands are r²SCAN's, corrected by a fit to HSE06's own levels at 48 k-points. Near the edges the fit misses a point that is left out of it by about 1 meV, on average.", "The bands have a gap of 2.30 eV, against a gap of 1.17 eV in r²SCAN with spin–orbit coupling.", "Within 0.3 eV of their bottom, the conduction bands have minima at Γ (one valley).", "The highest power factor is sought among the dopings of 10¹⁷ to 10²¹ per cm³ that give the coefficient the carriers' own sign, and leave the Fermi level within 0.5 eV of the gap. At 600 and 900 K it is still rising at one of those limits. At 300, 600 and 900 K its coefficient is under 100 μV/K in size, so the carriers' own conduction of heat would leave a poor thermoelectric."]}, "run_times": {"this_property": ["r²SCAN+SOC single point with band energies, 4 runs (8 atoms, 96 k-points): from 13 s (bands at 84 k-points) to 17 s (bands at 118 k-points) on 16 vCPUs (AMD EPYC), summing to 63 s.", "r²SCAN+SOC single point with band energies, 2 runs (8 atoms, 96 k-points): 21 s (bands at 16 k-points) and 23 s (bands at 8 k-points) on 4 vCPUs (AMD EPYC).", "Gaussian-process model of a hybrid's correction to the bands, 3 runs: 1 to 2 s each on 4 vCPUs (AMD EPYC), summing to 5 s.", "HSE06+SOC single point with band energies, 2 runs (8 atoms, 54 k-points, light settings): 53 s (bands at 14 k-points) and 66 s (bands at 18 k-points) on 16 vCPUs (AMD EPYC).", "BoltzTraP2, band interpolation and Boltzmann transport (8 atoms, 8 bands, 278 irreducible k-points): 7 s on 4 vCPUs (AMD EPYC).", "BoltzTraP2, band interpolation and search for valleys (8 atoms, 8 bands, 278 irreducible k-points): 4 s on 4 vCPUs (AMD EPYC).", "Together these used 53 vCPU-minutes."]}}